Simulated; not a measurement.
{"formula": "NbFeSi", "space_group": "P2_1/m", "property": "orbital make-up of the electronic states", "method": {"name": "r²SCAN, with Löwdin's projections of the states", "program": "our DFT code", "known_error": "In our tests on 61 crystals, our DFT code and VASP agreed within 0.05 eV on a centre and 1 point on a share nine times in ten, but another choice of orbitals often changes a share by 10 to 60% of itself, and typically moves a centre by 0.1 eV, or by 0.3 for an early metal's d and 0.7 for a metal's p."}, "notes": ["Our DFT code projects the states on free atoms' orbitals, made orthogonal by Löwdin's method, and our own script averages over energy, so counts and shares are approximate.", "A shell's centre is the mean energy of the middle 80% of its filled states, over all its element's atoms, and its marks are the means around their 10% and 90% points. Its count includes its share of the bonds, so a formally empty shell has one too.", "Energies are from the Fermi level, and states are counted down to −12 eV, or −17 for Nb 4d and Si 3p. A shell may have gaps between its marks, so its centre is a mean and needn't be a level. Weight in a distant band can pull a mark far out, and the centre too.", "Densities of states are of both spins, and are converged to about 5%, except beside narrow peaks and in dips. Those at the Fermi level are averaged over about 0.1 eV, so beside a steep edge they take in its tail.", "The rest of the states lies in shells that aren't named, such as most elements' outer s, or in no orbital, as between the atoms. Most metals' empty p shells aren't projected on, so their neighbours' counts and shares take in part of that weight.", "The remaining notes are on the crystal's structure and ground state.", "r²SCAN puts the magnetic metals Cr, Fe and Co too low in energy beside many of their compounds, so one that has been made can seem unstable, most of all where that element is among its competing phases.", "A non-collinear magnetic order, of which none was calculated, may be lower.", "r²SCAN can give a metal moments that are too large, or that the real one lacks, and can choose the wrong order."], "caution": "The crystal's structure or ground state is in some doubt; see the notes after the results.", "structure": {"cell": {"a": 6.433, "b": 3.502, "c": 11.047, "beta": 90.44}, "sites": [["Nb", "2e", 0.0292, 0.25, 0.2136], ["Nb", "2e", 0.5313, 0.25, 0.1169], ["Nb", "2e", 0.6451, 0.25, 0.418], ["Fe", "2e", 0.0084, 0.25, 0.5868], ["Fe", "2e", 0.1342, 0.25, 0.9556], ["Fe", "2e", 0.6384, 0.25, 0.7036], ["Si", "2e", 0.2384, 0.25, 0.4178], ["Si", "2e", 0.2677, 0.25, 0.7501], ["Si", "2e", 0.7632, 0.25, 0.9161]], "relaxed_in": "r²SCAN", "starting_structure": "a calculated one from the Alexandria database"}, "values": {"filled_shells": {"Nb 4d": {"electrons_per_atom": 4.5, "centre_eV": -2.83, "lower_mark_eV": -6.5, "upper_mark_eV": -0.7}, "Fe 3d": {"electrons_per_atom": 6.8, "centre_eV": -2.76, "lower_mark_eV": -4.7, "upper_mark_eV": -0.9}, "Si 3p": {"electrons_per_atom": 3.0, "centre_eV": -4.02, "lower_mark_eV": -6.1, "upper_mark_eV": -1.8}}, "states_at_the_fermi_level_per_eV_per_atom": 0.54, "mean_states_per_eV_per_atom_in_ranges_from_the_fermi_level": {"−1.5 to 0 eV": 0.6, "−0.3 to 0 eV": 0.42, "0 to 0.3 eV": 0.6, "0 to 1.5 eV": 0.78}, "shares_at_the_fermi_level_percent": {"Fe 3d": 45, "Nb 4d": 43, "Si 3p": 7, "the rest": 5}, "states_at_the_fermi_level_per_eV_per_atom_of_its_element": {"Nb 4d": 0.68, "Fe 3d": 0.73, "Si 3p": 0.11}}, "ground_state": {"method": "r²SCAN", "program": "our DFT code", "energy_above_hull_meV_per_atom": 13, "magnetic_order": "antiferromagnetic"}, "notes_on_the_results": {"notes": ["Within 1.5 eV of the Fermi level the density of states, per eV and atom and averaged over about 0.1 eV, is highest (1.03) at +1.30 eV. Within 1.5 eV of the Fermi level it is lowest (0.39) at −0.20 eV.", "The remaining notes are on the crystal's structure and ground state.", "The crystal lies 13 meV per atom above another structure of this formula, one from the Materials Project in space group Pnma."]}, "run_times": {"this_property": ["Our DFT code, r²SCAN single point with density of states (36 atoms, 120 k-points, 570-point k-mesh for the density of states, spin-polarised): 5.1 min on 16 vCPUs (AMD EPYC)."]}}